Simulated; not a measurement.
{"material": "amorphous SiO₂/largely crystalline HfO₂ with an oxide layer of Bi", "family": "dipole layers between amorphous silica and largely crystalline hafnia", "design": {"dopant": "Bi", "codopant": null, "share": 50}, "added_cations_1e14_per_cm2": {"Bi": 7.26}, "method": "Learned potentials made this structure. NEP89 quenched the two films, and PET-MAD relaxed them, and then, with every mass set to 25 u, melted the middle of the stack at 5000 K, held it at 3200 K for 4.5 ps, cooled it to 1400 K in 9 ps and then to 100 K, and relaxed it. r²SCAN at 500 eV (PAW, Γ point, dipole correction) then relaxed it for up to 12 steps, towards 0.12 eV/Å. Atoms tagged 0 stayed where the potentials put them, and those tagged 2 moved as one body. The undoped stacks' and crystalline oxides' values were calculated beforehand in the DFT code, with the same PAW files. A threshold shift is the vacuum step of a blank, which is the same stack with a layer of HfO₂, less this stack's.", "check_against_measurements": "This method missed its check: for six elements, differences between mean shifts were 0.32 V off, where 0.25 was allowed and predicting no change gives 0.44. That supports a large change's direction, and not its size. The other quantities are unchecked. No measured shift was compared for Bi.", "limits": "There is no silicon channel, gate metal or fixed charge, and the layer was put at the interface by hand. The potentials have no explicit long-range electrostatics. PET-MAD's energies favour large dipoles more than r²SCAN's do, so it probably exaggerates differences between layers. The slab's free faces can set its gap. The melt's height is fixed by an assumed volume for each oxide, which the added thickness mostly repeats.", "note": "This is one small glass. Its step scatters from glass to glass by 0.6 to 1.2 V, depending on the layer, so only the mean of many is a prediction. A state's shares are as the DFT code divides it among the atoms, and another division would give other shares.", "zero_of_the_shifts": "The blank only adds HfO₂ to HfO₂, which should shift nothing, yet its vacuum step lies 0.26 ± 0.05 V from that of the stack with no layer, for an unknown cause. So the zero of these shifts is unsure by about that much, and those from the blank were mostly more negative than the measured ones.", "threshold_shift_of_all_cells_V": {"mean": -0.673, "standard_error": 0.064, "cells": 128, "mean_from_the_stack_with_no_layer": -0.408}, "r2SCAN": {"vacuum_step_hafnia_less_silica_eV": 0.486, "slab_gap_eV": 2.831, "highest_filled_state_shares": {"O": 0.92, "Si": 0.0, "Hf": 0.07, "Bi": 0.0}, "lowest_empty_state_shares": {"O": 0.45, "Si": 0.02, "Hf": 0.05, "Bi": 0.49}, "threshold_shift_V": -0.94, "largest_force_left_eV_per_angstrom": 0.112, "dopants": {"Bi": {"effective_coordination_number": 3.71, "oxygen_bond_angstrom": 2.181, "share_of_its_oxygens_on_Si": 0.38, "share_of_its_oxygens_on_Hf": 0.69}}, "Si_O_Si_bridges": 42, "oxygens_on_one_Si": 12, "O_O_bonds": 0}, "structure_from_the_learned_potentials": {"cell_angstrom": [10.5, 10.5, 30.0], "elements": "O O Si Si Si O O O Si O O Si O O Si O Si O Si Si O O O O O Si O Si O O O O Si O Si Si O O Si O O O O Si O O O O O O Si O O Si O O O O O O Si O Si O Si Si O O O Si Si O O O O O O O Hf O O Hf O Hf O Hf Hf O Hf O Hf Hf O O Hf O O O Hf O O O O O O Hf O O Hf O O Hf O O Hf O Hf O Hf O Hf Hf Hf O Hf O Hf O O O Hf O O O O O O O O O Hf O O Hf O O O Bi O Bi Bi Bi O Bi Bi O O Bi O O Bi O O O", "tags": "11100011100110011011101000011110000000100010011110101111001111101011100022111121112122111221121122212221122111211111211112212211121212112211111211111111111111111111", "positions_angstrom": [[5.556, 9.135, 10.716], [0.553, 4.516, 11.044], [0.578, 6.134, 10.92], [5.177, 0.056, 6.945], [10.236, 8.836, 7.331], [8.065, 0.122, 8.644], [6.147, 2.644, 13.042], [1.404, 0.169, 10.729], [7.741, 3.169, 13.274], [1.141, 4.42, 7.724], [4.697, 5.555, 5.764], [3.681, 5.422, 16.849], [7.866, 4.454, 14.223], [2.021, 5.082, 5.36], [1.091, 3.98, 6.158], [1.618, 6.866, 11.89], [5.665, 7.55, 15.935], [6.965, 6.523, 6.908], [9.094, 10.073, 9.743], [4.844, 4.966, 9.581], [1.047, 6.405, 9.387], [5.476, 10.496, 8.508], [7.985, 6.851, 9.273], [4.266, 1.364, 6.546], [8.49, 2.088, 6.915], [3.159, 6.142, 5.89], [2.283, 10.496, 5.574], [5.313, 0.11, 10.069], [2.63, 3.986, 12.598], [2.181, 2.603, 10.225], [5.04, 6.472, 10.209], [9.384, 10.019, 6.535], [2.674, 8.983, 6.088], [4.204, 9.258, 6.666], [2.622, 1.268, 6.558], [8.585, 3.684, 6.571], [8.774, 4.814, 7.752], [2.877, 6.382, 7.477], [2.359, 1.065, 9.76], [6.706, 0.15, 6.339], [2.934, 7.616, 5.206], [1.292, 8.655, 6.92], [10.35, 10.302, 12.982], [8.154, 0.487, 7.066], [1.854, 2.555, 5.98], [8.433, 9.011, 10.764], [3.233, 4.816, 9.461], [4.335, 6.606, 15.879], [5.394, 3.821, 10.6], [9.471, 7.399, 7.138], [6.335, 2.771, 11.39], [7.084, 4.106, 5.981], [7.006, 7.148, 11.724], [1.574, 3.367, 11.524], [6.227, 1.266, 10.759], [5.779, 8.211, 17.43], [10.009, 3.853, 5.725], [5.543, 4.683, 8.128], [5.432, 9.022, 15.167], [9.59, 6.663, 11.309], [8.285, 7.406, 10.747], [4.528, 7.74, 12.607], [0.232, 0.728, 11.743], [2.164, 1.002, 8.118], [5.484, 7.596, 11.295], [2.068, 5.464, 8.541], [0.715, 2.2, 12.293], [3.79, 0.554, 10.312], [8.777, 2.068, 13.838], [8.352, 6.4, 7.77], [6.032, 5.204, 6.654], [10.206, 9.215, 8.911], [9.332, 3.244, 23.149], [1.827, 10.105, 22.53], [10.094, 3.536, 16.334], [0.168, 3.36, 18.84], [7.573, 9.484, 20.824], [2.706, 7.983, 20.976], [3.269, 8.505, 22.979], [5.402, 1.567, 18.157], [5.55, 6.613, 19.618], [10.278, 1.779, 17.519], [9.911, 8.588, 24.794], [5.98, 3.308, 22.085], [1.857, 1.51, 24.455], [3.038, 1.468, 22.792], [3.72, 1.365, 19.387], [4.746, 5.344, 21.82], [5.807, 10.367, 17.008], [4.086, 3.287, 22.945], [8.644, 1.325, 22.945], [0.612, 10.483, 20.809], [2.32, 10.381, 19.49], [6.768, 4.661, 23.69], [5.869, 10.367, 21.921], [3.004, 3.234, 19.436], [9.723, 6.938, 22.908], [7.17, 7.651, 24.72], [5.894, 6.525, 23.769], [0.552, 5.19, 14.092], [9.838, 10.08, 22.654], [1.462, 3.46, 22.656], [1.938, 8.556, 24.609], [6.97, 1.515, 20.988], [7.955, 4.674, 18.255], [0.584, 6.831, 24.369], [1.681, 6.72, 22.67], [1.851, 1.661, 21.058], [6.62, 8.381, 19.423], [2.3, 5.21, 20.816], [1.85, 4.935, 24.678], [1.982, 10.266, 16.271], [9.636, 1.424, 21.029], [4.812, 4.476, 17.506], [8.164, 0.755, 19.662], [5.038, 9.712, 19.886], [8.677, 5.148, 22.91], [5.76, 3.888, 19.899], [1.144, 3.531, 20.585], [6.966, 6.86, 15.376], [0.737, 6.745, 20.879], [2.981, 5.081, 22.97], [0.469, 3.293, 24.35], [3.086, 6.068, 18.217], [8.34, 8.448, 23.315], [9.853, 1.328, 24.637], [9.83, 4.998, 17.771], [10.222, 5.034, 21.175], [8.278, 2.0, 18.071], [7.337, 10.241, 23.313], [4.129, 5.028, 19.734], [9.874, 5.119, 24.69], [10.145, 0.256, 18.885], [5.354, 8.296, 22.532], [7.418, 6.763, 22.212], [0.057, 8.567, 20.291], [3.899, 6.671, 24.03], [4.265, 10.429, 23.217], [0.365, 6.383, 18.839], [7.753, 4.181, 21.363], [7.199, 5.425, 19.962], [6.774, 2.067, 23.347], [4.521, 1.47, 21.202], [0.645, 10.178, 24.243], [7.863, 3.366, 11.61], [1.731, 1.64, 16.971], [7.42, 9.904, 18.234], [9.941, 8.306, 18.134], [9.515, 0.838, 10.655], [6.587, 3.07, 17.084], [3.275, 8.495, 18.956], [1.189, 3.338, 14.927], [6.723, 1.005, 15.746], [8.774, 0.098, 14.427], [4.408, 9.736, 13.457], [2.644, 9.734, 14.468], [9.59, 6.418, 16.394], [2.499, 5.963, 13.524], [2.604, 4.687, 15.875], [1.43, 8.716, 17.33], [8.82, 6.314, 14.432], [10.237, 0.38, 15.923], [8.185, 7.123, 19.323], [3.767, 10.297, 17.165]]}, "structure_after_r2SCAN": {"cell_angstrom": [10.5, 10.5, 30.0], "elements": "O O Si Si Si O O O Si O O Si O O Si O Si O Si Si O O O O O Si O Si O O O O Si O Si Si O O Si O O O O Si O O O O O O Si O O Si O O O O O O Si O Si O Si Si O O O Si Si O O O O O O O Hf O O Hf O Hf O Hf Hf O Hf O Hf Hf O O Hf O O O Hf O O O O O O Hf O O Hf O O Hf O O Hf O Hf O Hf O Hf Hf Hf O Hf O Hf O O O Hf O O O O O O O O O Hf O O Hf O O O Bi O Bi Bi Bi O Bi Bi O O Bi O O Bi O O O", "tags": "11100011100110011011101000011110000000100010011110101111001111101011100022111121112122111221121122212221122111211111211112212211121212112211111211111111111111111111", "positions_angstrom": [[5.495, 9.018, 10.67], [0.516, 4.432, 11.07], [0.595, 6.053, 10.992], [5.177, 0.056, 6.945], [10.236, 8.836, 7.331], [8.065, 0.122, 8.644], [6.05, 2.465, 13.046], [1.382, 0.093, 10.689], [7.686, 2.815, 13.309], [1.141, 4.42, 7.724], [4.697, 5.555, 5.764], [3.767, 4.724, 16.83], [7.913, 4.026, 14.328], [2.021, 5.082, 5.36], [1.091, 3.98, 6.158], [1.589, 6.663, 12.076], [5.699, 6.949, 15.937], [6.965, 6.523, 6.908], [9.077, 10.046, 9.747], [4.834, 4.869, 9.581], [1.103, 6.374, 9.471], [5.476, 10.496, 8.508], [7.989, 6.826, 9.269], [4.266, 1.364, 6.546], [8.49, 2.088, 6.915], [3.159, 6.142, 5.89], [2.283, 10.496, 5.574], [5.272, 0.012, 10.072], [2.666, 3.816, 12.546], [2.128, 2.538, 10.211], [5.048, 6.356, 10.207], [9.384, 10.019, 6.535], [2.674, 8.983, 6.088], [4.204, 9.258, 6.666], [2.622, 1.268, 6.558], [8.585, 3.684, 6.571], [8.774, 4.814, 7.752], [2.877, 6.382, 7.477], [2.34, 1.008, 9.758], [6.706, 0.15, 6.339], [2.934, 7.616, 5.206], [1.292, 8.655, 6.92], [10.431, 10.12, 12.944], [8.154, 0.487, 7.066], [1.854, 2.555, 5.98], [8.406, 8.971, 10.746], [3.228, 4.737, 9.414], [4.483, 5.874, 15.865], [5.392, 3.695, 10.566], [9.471, 7.399, 7.138], [6.286, 2.632, 11.405], [7.084, 4.106, 5.981], [7.012, 7.09, 11.709], [1.532, 3.266, 11.527], [6.208, 1.131, 10.773], [5.789, 7.532, 17.457], [10.009, 3.853, 5.725], [5.543, 4.683, 8.128], [5.292, 8.418, 15.262], [9.609, 6.64, 11.302], [8.293, 7.363, 10.749], [4.531, 7.571, 12.588], [0.233, 0.609, 11.743], [2.164, 1.002, 8.118], [5.476, 7.487, 11.28], [2.068, 5.464, 8.541], [0.685, 2.091, 12.3], [3.766, 0.494, 10.299], [8.621, 1.602, 13.79], [8.352, 6.4, 7.77], [6.032, 5.204, 6.654], [10.206, 9.215, 8.911], [9.364, 2.482, 23.149], [1.858, 9.343, 22.53], [10.128, 2.942, 16.362], [0.168, 2.702, 18.863], [7.62, 8.756, 20.808], [2.771, 7.218, 20.981], [3.3, 7.743, 22.979], [5.503, 0.884, 18.196], [5.576, 5.895, 19.622], [10.304, 1.139, 17.537], [9.942, 7.827, 24.794], [6.0, 2.538, 22.075], [1.888, 0.748, 24.455], [3.069, 0.707, 22.792], [3.752, 0.633, 19.355], [4.781, 4.597, 21.817], [5.864, 9.695, 17.05], [4.118, 2.525, 22.945], [8.675, 0.564, 22.944], [0.638, 9.755, 20.825], [2.35, 9.636, 19.508], [6.799, 3.899, 23.69], [5.901, 9.624, 21.939], [3.041, 2.496, 19.45], [9.754, 6.177, 22.908], [7.201, 6.89, 24.72], [5.926, 5.763, 23.768], [0.59, 4.714, 14.16], [9.869, 9.318, 22.654], [1.493, 2.699, 22.656], [1.969, 7.795, 24.609], [6.97, 0.771, 20.96], [7.928, 3.949, 18.281], [0.615, 6.069, 24.369], [1.712, 5.959, 22.67], [1.865, 0.918, 21.057], [6.697, 7.636, 19.404], [2.32, 4.474, 20.804], [1.881, 4.174, 24.678], [2.066, 9.723, 16.288], [9.642, 0.675, 21.037], [4.847, 3.727, 17.493], [8.191, 0.039, 19.661], [5.081, 8.943, 19.865], [8.708, 4.387, 22.91], [5.782, 3.173, 19.893], [1.184, 2.79, 20.59], [7.072, 6.489, 15.322], [0.76, 6.007, 20.883], [3.012, 4.32, 22.97], [0.5, 2.531, 24.35], [3.137, 5.338, 18.185], [8.371, 7.686, 23.315], [9.884, 0.566, 24.637], [9.81, 4.34, 17.841], [10.238, 4.304, 21.145], [8.307, 1.296, 18.073], [7.368, 9.48, 23.313], [4.149, 4.314, 19.729], [9.905, 4.357, 24.69], [10.203, -0.412, 18.871], [5.385, 7.535, 22.532], [7.446, 5.995, 22.173], [0.137, 7.848, 20.274], [3.93, 5.91, 24.03], [4.296, 9.667, 23.217], [0.443, 5.71, 18.815], [7.779, 3.406, 21.373], [7.205, 4.708, 20.038], [6.775, 1.278, 23.318], [4.529, 0.697, 21.185], [0.676, 9.416, 24.243], [7.83, 3.147, 11.669], [1.767, 1.038, 17.054], [7.48, 9.179, 18.224], [10.051, 7.632, 18.09], [9.499, 0.78, 10.684], [6.641, 2.426, 17.126], [3.336, 7.797, 19.009], [1.193, 2.817, 14.925], [6.738, 0.252, 15.681], [8.784, -0.379, 14.364], [4.577, 9.466, 13.592], [2.726, 9.49, 14.432], [9.593, 5.765, 16.45], [2.484, 5.635, 13.658], [2.695, 4.075, 15.795], [1.436, 8.079, 17.133], [8.928, 5.834, 14.477], [10.244, -0.127, 15.866], [8.234, 6.351, 19.315], [3.806, 9.72, 17.266]]}, "run_times": ["melt and quench of 2 cells with the learned potential PET-MAD, 64 runs (164 atoms): 2,056 to 6,137 s each on 4 vCPUs (AMD EPYC, Intel Xeon).", "r²SCAN relaxation, 128 runs (164 atoms): 102 to 1,683 s each on 16 vCPUs (AMD EPYC, Intel Xeon).", "HSE06 single point, 4 runs (164 atoms): 392 to 1,036 s each on 16 vCPUs (AMD EPYC, Intel Xeon)."]}